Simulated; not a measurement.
{"formula": "La6Rh2IrTe3", "space_group": "C2/m", "property": "optical response and colour of a metal", "method": {"name": "r²SCAN+rVV10", "program": "dft", "known_error": "In our tests on 21 metals, its reflectance near 633 nm missed the measured one by 4 percentage points in the median, but by 19 to 28 in copper, TiN and AuAl₂, and in an earlier test by 38 in VN."}, "notes": ["The spectrum is that of independent particles, without local fields or spin–orbit coupling. The free electrons' damping isn't calculated, but taken as 0.1 eV. The transitions between bands are smeared by 0.1 eV, and their lifetimes, which would smooth peaks and dips, are left out.", "A reflectance is a flat surface's at normal incidence, and the colour is that of its mirror reflection in daylight. They and ε are means over polarisations. The film is free-standing and has that mean ε, and the sunlight is AM1.5G. The sphere is far smaller than the wavelength, and a value for a range is a mean over photon energy. The dip is the lowest clear local minimum from 390 to 750 nm, and its place is only rough.", "r²SCAN+rVV10 misplaces the f levels of La, so the transitions from or to them are unreliable.", "The lowest plasmon is taken as the first energy at which ε₁ rises through zero with an ε₂ under 2, or under 5 if that zero is sharp. The strongest peak of energy loss can lie far higher. Over 8 eV ε₁ often grazes zero, so the plasmon can be many eV wide, and another zero could have counted. Its energy hasn't been tested against measurement."], "values": {"unscreened_plasma_energy_of_free_electrons_eV": 3.4, "least_unscreened_plasma_energy_over_polarisations_eV": 3.25, "polarisation_of_plasmon_and_onset": "in the direction in which the crystal conducts best", "lowest_plasmon_eV": 11.17, "interband_onset_eV": null, "reflectance_percent": {"450 nm": 46, "550 nm": 40, "633 nm": 36, "650 nm": 33}, "permittivity_at_633_nm": {"ε1": 13, "ε2": 7.1}, "dip_in_reflectance": {"wavelength_nm": 690, "reflectance_percent": 31}, "interband_ε2": {"0.5 eV": 3.6, "0.75 eV": 5.6, "1 eV": 7.1, "1.25 eV": 6.9, "1.5 eV": 9.0, "2 eV": 8.2, "3 eV": 14, "5 eV": 9.5}, "colour_CIELAB": {"L*": 69, "a*": 1, "b*": -6, "C*": 6}, "sunlight_absorbed_by_an_opaque_piece_percent": 60, "daylight_through_a_10_nm_film_percent": 34, "width_of_hyperbolic_range_eV": 0.0, "absorption_of_a_small_sphere_in_water_um2_per_um3": {"400 to 700 nm": 10, "700 to 1350 nm": 7.0}, "mean_interband_ε2_from_800_to_2500_nm": 6.6}, "structure": {"cell": {"a": 7.391, "b": 12.813, "c": 7.961, "beta": 108.04}, "sites": [["La", "4i", 0.2616, 0, 0.7897], ["La", "8j", 0.2358, 0.1658, 0.2096], ["Rh", "4g", 0, 0.3335, 0], ["Ir", "2a", 0, 0, 0], ["Te", "2d", 0, 0.5, 0.5], ["Te", "4h", 0, 0.1673, 0.5]], "relaxed_in": "r²SCAN+rVV10", "starting_structure": "a calculated one from the Alexandria database"}, "ground_state": {"method": "r²SCAN+rVV10", "program": "dft", "energy_above_hull_meV_per_atom": 56, "magnetic_order": "none"}, "notes_on_the_results": {"notes": ["The free electrons' plasma energy is 3.40 eV (3.7 perpendicular to the ab plane, 3.3 along a and 3.3 along b). The plasmon is given for light polarised in the direction in which the crystal conducts best. That polarisation's ε₁ first rises through zero at 1.13 eV, but with an ε₂ of 7.9 that is too damped to count as a plasmon. The lowest zero that is sharp, or has little loss, is the plasmon at 11.17 eV.", "Up to 8 eV, the mean ε₂ of the transitions between bands has local peaks of 9.1 at 1.5 eV and 17 at 2.7 eV. For light polarised in the direction in which the crystal conducts best, the ε₂ of the transitions between bands is already over 1 at 0.3 eV, the lowest energy that is looked at, so no onset is given. A clear window, in which it stays under 1 just above the plasmon, is looked for only where the plasmon lies under 5 eV.", "Between 0.5 and 5 eV, a small sphere of it in water absorbs with its most prominent peak at 0.79 eV, where its cross-section for each volume is 9.8 μm² per μm³ and ε is −4.2 + 8.1i for the polarisation that absorbs most. By 5 eV that cross-section has risen further, to 51. The sphere's plasmon needs ε₁ near −3.5 and a small ε₂.", "From 0.84 eV to 1.13 eV, ε₁ is negative for one polarisation and positive for another, and that is the widest of several such stretches. But to count as hyperbolic it has to be larger in size than ε₂ in both, and no such range is 0.05 eV wide. Within that stretch it comes nearest at 0.87 eV, where ε is −1.2 + 9.5i perpendicular to the ab plane and 0.98 + 8.0i along a."]}, "run_times": {"this_property": ["r²SCAN+rVV10 single point with independent-particle optics (12 atoms, 180 k-points, 268 bands, k·p interpolation between the k-points): 2.2 min on 16 vCPUs (AMD EPYC)."]}}